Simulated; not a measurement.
{"formula": "Sr2Ag4Sn3Ge", "space_group": "P-4m2", "property": "orbital make-up of the electronic states", "method": {"name": "r²SCAN, with Löwdin's projections of the states", "program": "our DFT code", "known_error": "In our tests on 61 crystals, our DFT code and VASP agreed within 0.05 eV on a centre and 1 point on a share nine times in ten, but another choice of orbitals often changes a share by 10 to 60% of itself, and typically moves a centre by 0.1 eV, or by 0.3 for an early metal's d and 0.7 for a metal's p."}, "notes": ["Our DFT code projects the states on free atoms' orbitals, made orthogonal by Löwdin's method, and our own script averages over energy, so counts and shares are approximate.", "A shell's centre is the mean energy of the middle 80% of its filled states, over all its element's atoms, and its marks are the means around their 10% and 90% points. Its count includes its share of the bonds, so a formally empty shell has one too.", "Energies are from the Fermi level, and states are counted down to −12 eV, or −17 for Sn 5s, Sn 5p, Ge 4s and Ge 4p. A shell may have gaps between its marks, so its centre is a mean and needn't be a level. Weight in a distant band can pull a mark far out, and the centre too.", "Densities of states are of both spins, and are converged to about 5%, except beside narrow peaks and in dips. Those at the Fermi level are averaged over about 0.1 eV, so beside a steep edge they take in its tail.", "The rest of the states lies in shells that aren't named, such as most elements' outer s, or in no orbital, as between the atoms. Most metals' empty p shells aren't projected on, so their neighbours' counts and shares take in part of that weight.", "The empty d shell of Sr is projected on for the shares, and not for the counts.", "The d shell of Sr is wide enough to take in part of the neighbours' states, so its weight at the Fermi level can be too high.", "These states are calculated without spin–orbit coupling, which would split Sn 5p."], "structure": {"cell": {"a": 4.632, "c": 11.511}, "sites": [["Sr", "2g", 0, 0.5, 0.251], ["Ag", "1a", 0, 0, 0], ["Ag", "1b", 0.5, 0.5, 0], ["Ag", "2g", 0, 0.5, 0.6309], ["Sn", "1c", 0.5, 0.5, 0.5], ["Sn", "2g", 0, 0.5, 0.8663], ["Ge", "1d", 0, 0, 0.5]], "relaxed_in": "r²SCAN", "starting_structure": "a calculated one from the Alexandria database"}, "values": {"filled_shells": {"Ag 4d": {"electrons_per_atom": 9.8, "centre_eV": -5.12, "lower_mark_eV": -5.8, "upper_mark_eV": -4.2}, "Sn 5s": {"electrons_per_atom": 1.6, "centre_eV": -7.32, "lower_mark_eV": -8.9, "upper_mark_eV": -2.5}, "Sn 5p": {"electrons_per_atom": 3.3, "centre_eV": -2.31, "lower_mark_eV": -5.5, "upper_mark_eV": -0.4}, "Ge 4s": {"electrons_per_atom": 1.7, "centre_eV": -8.0, "lower_mark_eV": -10.0, "upper_mark_eV": -2.4}, "Ge 4p": {"electrons_per_atom": 3.1, "centre_eV": -2.62, "lower_mark_eV": -6.3, "upper_mark_eV": -0.5}}, "states_at_the_fermi_level_per_eV_per_atom": 0.4, "mean_states_per_eV_per_atom_in_ranges_from_the_fermi_level": {"−1.5 to 0 eV": 0.49, "−0.3 to 0 eV": 0.46, "0 to 0.3 eV": 0.39, "0 to 1.5 eV": 0.3}, "shares_at_the_fermi_level_percent": {"Sn 5p": 48, "Sr 4d": 18, "Ge 4p": 12, "Ag 4d": 8, "Sn 5s": 4, "Ge 4s": 2, "the rest": 9}, "states_at_the_fermi_level_per_eV_per_atom_of_its_element": {"Sr 4d": 0.37, "Ag 4d": 0.08, "Sn 5s": 0.047, "Sn 5p": 0.64, "Ge 4s": 0.08, "Ge 4p": 0.47}}, "ground_state": {"method": "r²SCAN", "program": "our DFT code", "energy_above_hull_meV_per_atom": 55, "magnetic_order": "none"}, "notes_on_the_results": {"notes": ["Within 1.5 eV of the Fermi level the density of states, per eV and atom and averaged over about 0.1 eV, is highest (0.57) at −0.85 eV. It stays above half of that from −2.78 to +0.83 eV, which reaches beyond those 1.5 eV. Within 1.5 eV of the Fermi level it is lowest (0.19) at the upper end of that range."]}, "run_times": {"this_property": ["Our DFT code, r²SCAN single point with density of states, 2 runs (10 atoms, 192 k-points, 1,176-point k-mesh for the density of states): 39 to 41 s each on 16 vCPUs (AMD EPYC).", "Of these, the runs added for the analysis of the shells (methods run: r²SCAN) used 10 vCPU-minutes.", "Of these, the runs added for the analysis of the Fermi level (methods run: r²SCAN) used 11 vCPU-minutes.", "A calculation may also rest on runs that weren't added for it."]}}